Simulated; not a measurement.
{"molecule": "Si(NMe2)2", "what": "The cross section and rate for the ionisation of bis(dimethylamido)silicon by electrons, with its polarisability, in the gas", "formula": "C4H12N2Si", "ligands": {"NMe2": "dimethylamido"}, "about": "Each species is calculated as one molecule in vacuum, in its lowest form found. Molecules are chosen to fill series, and some have never been made.", "series": ["The ions of M(NMe2)2, in the gas", "The ions of Si(NMe2)X, in the gas", "The ions of SiX2, in the gas", "The ions of SiHₙ(NMe2)2, in the gas", "The ions of SiH₂₋ₙ(NMe2)ₙ, in the gas", "The ions of SiMeₙ(NMe2)2, in the gas", "The ions of SiMe₂₋ₙ(NMe2)ₙ, in the gas", "The ions of SiEt₂₋ₙ(NMe2)ₙ, in the gas", "The ions of SiF₂₋ₙ(NMe2)ₙ, in the gas", "The ions of SiClₙ(NMe2)2, in the gas", "The ions of SiCl₂₋ₙ(NMe2)ₙ, in the gas", "The ions of SiBr₂₋ₙ(NMe2)ₙ, in the gas", "The ions of SiI₂₋ₙ(NMe2)ₙ, in the gas", "The ions of Si(NH2)₂₋ₙ(NMe2)ₙ, in the gas", "The ions of Si(NMe2)ₙ, in the gas", "The ions of Si(NMe2)₂₋ₙ(OH)ₙ, in the gas", "The ions of Si(NMe2)₂₋ₙ(OMe)ₙ, in the gas", "The ions of Si(NMe2)₂₋ₙ(OEt)ₙ, in the gas"], "method": {"structure": "The lowest form found of the neutral, a singlet, from starts that the learned potential OrbMol-v2 proposed. It was relaxed in ωB97X-D3(BJ), in PySCF.", "cross_section": "The binary-encounter-Bethe (BEB) model of Kim and Rudd (Phys. Rev. A 50, 3954), a formula with no fitted constant, on the binding and kinetic energies of Hartree–Fock orbitals from PySCF 2.15.1. Those are in def2-TZVP. The level with the largest share (88%) of the orbital that ωB97X-D3(BJ)'s ion lacks is moved to ωB97M-V's vertical ionisation energy, as is any that lies above that, and the others keep Hartree–Fock's energies, which are often too deep. The rates depend strongly on those levels, so they're rougher than the peak. It's the total over all the ions that a collision gives, but leaves out excitation followed by autoionisation. Orbitals of like energies are listed together. Atoms beyond Ne have that basis uncontracted, and SBKJC core potentials, after Huo and Kim (Chem. Phys. Lett. 319, 576). Ionisation from those cores is left out.", "on_G₀W₀'s_levels": "The same sum, on ωB97X-D3(BJ)'s orbitals in that basis, with their binding energies from PySCF's G₀W₀ (density-fitted, by analytic continuation), and with no level moved. Each estimates a band of the photoelectron spectrum, without spin–orbit coupling, though beyond about 20 eV a real band often breaks up into satellites. Levels that DFT puts deeper than 40 eV only keep DFT's energies, and are marked so. A level's make-up is Löwdin's, in the free atoms' orbitals.", "dipole_and_polarisability": "ωB97M-V without its VV10 term, in PySCF, with all electrons in x2c-TZVPPall and diffuse functions. The polarisability is the electronic part alone, from the dipole in small static fields."}, "checks_against_measurements": ["On 13 measured peak cross sections of main-group molecules (etchants, CO2 and halides of Si, Ga, Ge and Sn), BEB on Hartree–Fock's levels is off by a mean of 1.54 Å² (20.6%), and it misses the limits that were set beforehand (20% in values, 50% in their differences, and 85% of those with the right sign). Its mean signed error is -9.8%, and its largest is 3.71 Å². Its differences between related molecules are 38% off, and 10 of the 11 that are clearly not zero have the right sign. On those 13, BEB on G₀W₀'s levels is off by 22.7%, and misses the limits too. On 7 more (alcohols, oxides of nitrogen and C2H2), which are too few to judge, the two are off by 12.5% and 20.6%, or 16.1% and 19.5% with a rough value for SiMe4.", "The rates, and the cross sections away from the peak, aren't checked.", "On 240 measured photoelectron bands up to 20 eV, of 50 small closed-shell molecules with no metal (matched in order), G₀W₀ is off by a mean of 0.24 eV (1.6%) and at most 1.0 eV, which passes the limit of 3% that was set beforehand. On 58 measured first bands of closed shells, many with heavy atoms, G₀W₀ is off by a mean of 0.15 eV (1.3%) and at most 0.5 eV, which passes the limit of 3% that was set beforehand. Radicals' aren't checked.", "On 16 measured polarisabilities (of hydrides, halides, three metallocenes and OsO4), ωB97M-V is off by a mean of 0.31 Å³ (3.6%), which passes the limit of 6% that was set beforehand, as do its trends. It had no case like this one, so this counts as unchecked."], "vertical_ionisation_energy_eV": {"ωB97M-V": 7.79, "PBE0-D3(BJ)": 7.54, "r²SCAN-D4": 7.37, "B2GP-PLYP-D3(BJ)": 7.69, "CCSD(T)": 7.81}, "Hartree–Fock_orbitals_[binding_eV,kinetic_eV,electrons]": [[8.3, 23.6, 2, "moved to the ionisation energy"], [9.7, 36.4, 2], [10.4, 35.8, 2], [13.1, 38.5, 2], [13.9, 33.3, 4], [14.7, 28.2, 6], [16.0, 34.6, 2], [16.6, 32.2, 2], [16.9, 27.1, 4], [17.4, 29.6, 2], [18.8, 29.4, 2], [22.7, 39.4, 2], [23.6, 35.0, 2], [25.9, 36.8, 4], [32.5, 46.4, 4], [306.1, 436.0, 8], [422.9, 601.8, 4]], "BEB_cross_section_Å²": {"8 eV": 0.0584, "10 eV": 0.69, "12 eV": 1.68, "15 eV": 3.28, "20 eV": 7.14, "30 eV": 13.0, "50 eV": 17.8, "70 eV": 18.7, "100 eV": 18.1, "200 eV": 14.3, "500 eV": 8.3, "1000 eV": 5.01}, "its_peak": {"eV": 72, "Å²": 18.7}, "BEB_rate_coefficient_for_Maxwellian_electrons_m³_per_s": {"kT = 2 eV": {"value": 8.9e-16, "with_the_methods'_highest_and_lowest_ionisation_energies": [8.8e-16, 1.1e-15]}, "kT = 3 eV": {"value": 5.3e-15, "with_the_methods'_highest_and_lowest_ionisation_energies": [5.3e-15, 6.1e-15]}, "kT = 5 eV": {"value": 2.9e-14, "with_the_methods'_highest_and_lowest_ionisation_energies": [2.9e-14, 3.1e-14]}, "kT = 10 eV": {"value": 1.4e-13, "with_the_methods'_highest_and_lowest_ionisation_energies": [1.4e-13, 1.4e-13]}}, "on_G₀W₀'s_levels": {"G₀W₀_levels_[binding_eV,kinetic_eV,electrons,make-up]": [[8.0, 30.6, 2, "36% N 2p, 25% Si 3s"], [8.9, 32.9, 2, "47% N 2p"], [9.5, 35.4, 2, "57% N 2p"], [12.2, 39.9, 2, "38% N 2p, 30% C 2p"], [13.1, 33.6, 4, "53% C 2p, 34% H 1s"], [13.9, 28.6, 6, "54% C 2p, 34% H 1s"], [14.9, 35.5, 2, "49% C 2p, 28% N 2p"], [15.5, 30.2, 4, "49% C 2p, 24% N 2p"], [15.6, 27.5, 2, "49% C 2p, 23% H 1s"], [16.0, 30.1, 2, "43% C 2p, 28% N 2p"], [17.2, 29.8, 2, "33% C 2p, 31% N 2p"], [20.3, 40.6, 2, "31% H 1s, 24% C 2s"], [20.9, 35.2, 2, "25% H 1s, 24% C 2s"], [23.0, 38.0, 4, "48% C 2s, 31% H 1s"], [27.6, 47.1, 4, "45% N 2s, 24% C 2s"], [280.1, 435.5, 8, "99% C 1s", "DFT's"], [391.8, 601.4, 4, "100% N 1s", "DFT's"]], "BEB_cross_section_Å²": {"8 eV": 0.00352, "10 eV": 0.727, "12 eV": 1.81, "15 eV": 3.83, "20 eV": 8.39, "30 eV": 14.9, "50 eV": 20.0, "70 eV": 20.9, "100 eV": 20.1, "200 eV": 15.7, "500 eV": 9.06, "1000 eV": 5.46}, "its_peak": {"eV": 70, "Å²": 20.9}, "BEB_rate_coefficient_for_Maxwellian_electrons_m³_per_s": {"kT = 2 eV": 9.4e-16, "kT = 3 eV": 6e-15, "kT = 5 eV": 3.3e-14, "kT = 10 eV": 1.5e-13}, "agreement": "Its first level, at 7.98 eV, is 2% above ωB97M-V's vertical ionisation energy. Its peak is 11% above that on Hartree–Fock's levels, and its rate at kT = 3 eV is 12% above theirs."}, "in_ωB97M-V": {"dipole_moment_D": 1.83, "mean_polarisability_Å³": 15.3}, "atoms_in_ωB97X-D3(BJ)_Å": "Si 0.000 0.000 0.000; C 2.460 -0.369 -1.446; N 1.205 0.316 -1.195; C 1.064 1.538 -1.972; H 3.298 0.350 -1.398; H 2.640 -1.139 -0.686; H 2.490 -0.845 -2.444; H 0.148 2.070 -1.672; H 0.993 1.325 -3.054; H 1.925 2.215 -1.815; C -0.439 -2.171 1.575; N 0.145 -1.688 0.333; C 0.618 -2.761 -0.521; H 0.318 -2.655 2.219; H -1.241 -2.907 1.382; H -0.872 -1.329 2.139; H -0.157 -3.544 -0.609; H 0.829 -2.389 -1.532; H 1.532 -3.244 -0.126", "run_times": ["ωB97X-D3(BJ) relaxations of a neutral species, with its vibrations, and its single points in four functionals and with spin–orbit coupling, and its ions at that structure, its Hartree–Fock orbitals and its dipole in small fields, in PySCF (19 atoms): 640 s on 8 vCPUs (AMD EPYC).", "ωB97X-D3(BJ) single points of a neutral and its cation, with the neutral's Hartree–Fock orbitals and G0W0 levels, in PySCF (19 atoms): 111 s on 8 vCPUs (AMD EPYC)."]}